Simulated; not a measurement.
{"formula": "CaTiSiO5", "space_group": "C2/c", "property": "formation and cohesive energy", "units": {"formation energy": "eV per atom", "cohesive energy": "eV per atom"}, "notes": ["These energies are for 0 K, without zero-point motion, and without spin–orbit coupling unless their method names it.", "The starting structure is a calculated one from the Materials Project, with 16 atoms in the primitive cell.", "A method without structure_from relaxed the crystal itself. Its time sums all of its runs on this crystal, with any search of magnetic orders. A method with structure_from starts from that ground state, whose runs its time leaves out, and so does one with relaxed_again_from, which then relaxes the crystal by its own method. Runs on elements and free atoms, which many crystals share, are mostly left out too. Machines differ, so like runs' times can differ severalfold. K-points are counted before symmetry."], "calculated": {"the local density approximation": [{"method": "LDA", "program": "our DFT code", "notes": ["Its PAW files were made for PBE, and in tests two programs' LDA formation energies typically differed by 0.01 eV per atom, and by 0.02 in oxides."], "values": {"formation energy": -3.414}, "vCPU_hours": 0.25, "longest_run": "Our DFT code, LDA relaxation (16 atoms, 63 k-points, 6 steps): 51 s on 4 vCPUs (Intel Xeon)"}], "GGAs": [{"method": "BLYP", "program": "our DFT code", "values": {"formation energy": -3.161}, "vCPU_hours": 0.25, "longest_run": "Our DFT code, BLYP single point with band energies (16 atoms, 48 k-points, bands at 108 k-points): 51 s on 4 vCPUs (Intel Xeon)"}, {"method": "PBE", "program": "our DFT code", "values": {"formation energy": -3.038}, "vCPU_hours": 0.26, "longest_run": "Our DFT code, PBE single point with band energies (16 atoms, 48 k-points, bands at 109 k-points): 51 s on 4 vCPUs (Intel Xeon)"}, {"method": "PBEsol", "program": "our DFT code", "values": {"formation energy": -3.13}, "vCPU_hours": 0.26, "longest_run": "Our DFT code, PBEsol single point with band energies (16 atoms, 48 k-points, bands at 109 k-points): 51 s on 4 vCPUs (Intel Xeon)"}, {"method": "revPBE", "program": "our DFT code", "values": {"formation energy": -2.879}, "vCPU_hours": 0.25, "longest_run": "Our DFT code, revPBE relaxation (16 atoms, 48 k-points, 7 steps): 49 s on 4 vCPUs (Intel Xeon)"}, {"method": "RPBE", "program": "our DFT code", "values": {"formation energy": -2.865}, "vCPU_hours": 0.26, "longest_run": "Our DFT code, RPBE relaxation (16 atoms, 48 k-points, 7 steps): 55 s on 4 vCPUs (Intel Xeon)"}], "GGAs with dispersion forces": [{"method": "BEEF-vdW", "program": "VASP 6.6.1", "values": {"formation energy": -3.073}}, {"method": "optB86b-vdW", "program": "VASP 6.6.1", "values": {"formation energy": -3.233}}, {"method": "optB88-vdW", "program": "VASP 6.6.1", "values": {"formation energy": -3.314}}, {"method": "PBE+D3", "program": "our DFT code", "values": {"formation energy": -3.107}, "vCPU_hours": 0.26, "longest_run": "Our DFT code, PBE+D3 single point with band energies (16 atoms, 48 k-points, bands at 109 k-points): 47 s on 4 vCPUs (Intel Xeon)"}, {"method": "rev-vdW-DF2", "program": "VASP 6.6.1", "values": {"formation energy": -3.22}}, {"method": "revPBE+D3", "program": "our DFT code", "values": {"formation energy": -3.018}, "vCPU_hours": 0.25, "longest_run": "Our DFT code, revPBE+D3 single point with band energies (16 atoms, 48 k-points, bands at 109 k-points): 52 s on 4 vCPUs (Intel Xeon)"}, {"method": "rVV10", "program": "VASP 6.6.1", "values": {"formation energy": -3.233}}, {"method": "vdW-DF-cx", "program": "VASP 6.6.1", "values": {"formation energy": -3.179}}, {"method": "vdW-DF2", "program": "VASP 6.6.1", "values": {"formation energy": -3.333}}, {"method": "vdW-DF3-opt2", "program": "VASP 6.6.1", "values": {"formation energy": -3.256}}], "meta-GGAs": [{"method": "LAK", "program": "VASP 6.6.1", "values": {"formation energy": -3.337}, "notes_on_the_results": {"notes": ["Its formation energy is from fcc Ca (space group Fm-3m), ω-Ti (space group P6/mmm, ferrimagnetic in LAK, unlike the real metal; LAK puts this form 16 meV per atom lower than hcp Ti), Si (space group Fd-3m) and O₂ molecules."]}}, {"method": "MS2", "program": "VASP 6.6.1", "values": {"formation energy": -3.148}}, {"method": "revTPSS", "program": "VASP 6.6.1", "notes": ["In our tests this functional took one or more elements, which it isn't run on, to energies that seem too low by over 0.1 eV per atom. A compound could do the same."], "values": {"formation energy": -3.096}}, {"method": "r²SCAN", "program": "our DFT code", "values": {"formation energy": -3.323, "cohesive energy": 6.53}, "vCPU_hours": 0.22, "longest_run": "Our DFT code, r²SCAN single point (16 atoms, 48 k-points, spin-polarised): 40 s on 4 vCPUs (Intel Xeon)", "notes_on_the_results": {"notes": ["Its formation energy is from fcc Ca (space group Fm-3m), ω-Ti (space group P6/mmm, lower in r²SCAN than its usual form), Si (space group Fd-3m) and O₂ molecules."]}}, {"method": "r²SCAN", "program": "VASP 6.6.1", "values": {"formation energy": -3.331, "cohesive energy": 6.51}, "notes_on_the_results": {"notes": ["Its formation energy is from fcc Ca (space group Fm-3m), ω-Ti (space group P6/mmm, lower in r²SCAN than its usual form), Si (space group Fd-3m) and O₂ molecules."]}}, {"method": "r²SCAN+D3", "program": "our DFT code", "values": {"formation energy": -3.36}, "vCPU_hours": 0.24, "longest_run": "Our DFT code, r²SCAN+D3 single point (16 atoms, 48 k-points, spin-polarised): 40 s on 4 vCPUs (Intel Xeon)"}, {"method": "r²SCAN+D4", "program": "our DFT code", "values": {"formation energy": -3.368}, "vCPU_hours": 0.21, "longest_run": "Our DFT code, r²SCAN+D4 single point (16 atoms, 48 k-points, spin-polarised): 40 s on 4 vCPUs (Intel Xeon)"}, {"method": "r²SCAN+rVV10", "program": "our DFT code", "values": {"formation energy": -3.377, "cohesive energy": 6.65}, "vCPU_hours": 0.2, "longest_run": "Our DFT code, r²SCAN+rVV10 single point (16 atoms, 48 k-points, spin-polarised): 36 s on 4 vCPUs (Intel Xeon)", "notes_on_the_results": {"notes": ["Its formation energy is from fcc Ca (space group Fm-3m), ω-Ti (space group P6/mmm, lower in r²SCAN+rVV10 than its usual form), Si (space group Fd-3m) and O₂ molecules."]}}, {"method": "SCAN", "program": "VASP 6.6.1", "values": {"formation energy": -3.358}, "notes_on_the_results": {"notes": ["Its formation energy is from fcc Ca (space group Fm-3m), ω-Ti (space group P6/mmm, ferrimagnetic in SCAN, unlike the real metal; SCAN puts this form 27 meV per atom lower than hcp Ti), Si (space group Fd-3m) and O₂ molecules."]}}], "hybrid functionals": [{"method": "B3LYP", "program": "our DFT code", "values": {}, "vCPU_hours": 0.39, "longest_run": "Our DFT code, r²SCAN single point (16 atoms, 48 k-points, spin-polarised): 40 s on 4 vCPUs (Intel Xeon)"}, {"method": "HSE06", "program": "our DFT code", "values": {"formation energy": -3.181}, "vCPU_hours": 0.6, "longest_run": "Our DFT code, HSE06 single point with band energies (16 atoms, 30 k-points, bands at 6 k-points): 61 s on 16 vCPUs (Intel Xeon)", "notes_on_the_results": {"notes": ["Its formation energy is from fcc Ca (space group Fm-3m), ω-Ti (space group P6/mmm, ferrimagnetic in the lowest state that our search found in HSE06, unlike the real metal; HSE06 puts this form 38 meV per atom lower than hcp Ti), Si (space group Fd-3m) and O₂ molecules."]}}, {"method": "HSE06+D3", "program": "our DFT code", "values": {"formation energy": -3.245}, "vCPU_hours": 0.52, "longest_run": "Our DFT code, HSE06+D3 relaxation (16 atoms, 3×3×3 k-mesh, 6 steps): 57 s on 16 vCPUs (Intel Xeon)", "notes_on_the_results": {"notes": ["Its formation energy is from fcc Ca (space group Fm-3m), ω-Ti (space group P6/mmm, ferrimagnetic in the lowest state that our search found in HSE06+D3, unlike the real metal; HSE06+D3 puts this form 37 meV per atom lower than hcp Ti), Si (space group Fd-3m) and O₂ molecules."]}}, {"method": "HSEsol", "program": "our DFT code", "values": {"formation energy": -3.274}, "vCPU_hours": 1.7, "longest_run": "Our DFT code, HSEsol relaxation (16 atoms, 3×3×3 k-mesh, 8 steps): 4.9 min on 16 vCPUs (Intel Xeon)", "notes_on_the_results": {"notes": ["Its formation energy is from fcc Ca (space group Fm-3m), ω-Ti (space group P6/mmm, ferrimagnetic in the lowest state that our search found in HSEsol, unlike the real metal; HSEsol puts this form 27 meV per atom lower than hcp Ti), Si (space group Fd-3m) and O₂ molecules."]}}, {"method": "PBE0", "program": "our DFT code", "values": {}, "vCPU_hours": 0.66, "longest_run": "Our DFT code, PBE0 single point with band energies (16 atoms, 30 k-points, bands at 6 k-points): 69 s on 16 vCPUs (Intel Xeon)"}, {"method": "r²SCAN0", "program": "our DFT code", "values": {}, "vCPU_hours": 0.38, "longest_run": "Our DFT code, r²SCAN single point (16 atoms, 48 k-points, spin-polarised): 40 s on 4 vCPUs (Intel Xeon)"}, {"method": "r²SCANh", "program": "our DFT code", "values": {}, "vCPU_hours": 0.42, "longest_run": "Our DFT code, r²SCAN single point (16 atoms, 48 k-points, spin-polarised): 40 s on 4 vCPUs (Intel Xeon)"}]}, "without_a_value": [{"methods": ["AM05 in VASP"], "why": "It ran, and gave no value of this that we count. Its report says: Elemental O couldn't be calculated in AM05, so there is no formation energy."}, {"methods": ["OFR2 in VASP"], "why": "Our set-up doesn't run it."}]}